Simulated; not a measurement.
{"formula": "Pd4Ge", "space_group": "Cmmm", "property": "orbital make-up of the electronic states", "method": {"name": "r²SCAN, with Löwdin's projections of the states", "program": "our DFT code", "known_error": "In our tests on 61 crystals, our DFT code and VASP agreed within 0.05 eV on a centre and 1 point on a share nine times in ten, but another choice of orbitals often changes a share by 10 to 60% of itself, and typically moves a centre by 0.1 eV, or by 0.3 for an early metal's d and 0.7 for a metal's p."}, "notes": ["Our DFT code projects the states on free atoms' orbitals, made orthogonal by Löwdin's method, and our own script averages over energy, so counts and shares are approximate.", "A shell's centre is the mean energy of the middle 80% of its filled states, over all its element's atoms, and its marks are the means around their 10% and 90% points. Its count includes its share of the bonds, so a formally empty shell has one too.", "Energies are from the Fermi level, and states are counted down to −12 eV, or −17 for Ge 4s and Ge 4p. A shell may have gaps between its marks, so its centre is a mean and needn't be a level. Weight in a distant band can pull a mark far out, and the centre too.", "Densities of states are of both spins, and are converged to about 5%, except beside narrow peaks and in dips. Those at the Fermi level are averaged over about 0.1 eV, so beside a steep edge they take in its tail.", "The rest of the states lies in shells that aren't named, such as most elements' outer s, or in no orbital, as between the atoms. Most metals' empty p shells aren't projected on, so their neighbours' counts and shares take in part of that weight."], "structure": {"cell": {"a": 4.026, "b": 9.991, "c": 3.928}, "sites": [["Pd", "4i", 0, 0.3527, 0], ["Pd", "4j", 0, 0.1496, 0.5], ["Ge", "2a", 0, 0, 0]], "relaxed_in": "r²SCAN", "starting_structure": "a calculated one from the Alexandria database"}, "values": {"filled_shells": {"Pd 4d": {"electrons_per_atom": 9.3, "centre_eV": -2.73, "lower_mark_eV": -4.7, "upper_mark_eV": -0.9}, "Ge 4s": {"electrons_per_atom": 1.4, "centre_eV": -9.55, "lower_mark_eV": -10.5, "upper_mark_eV": -3.2}, "Ge 4p": {"electrons_per_atom": 2.6, "centre_eV": -4.31, "lower_mark_eV": -5.8, "upper_mark_eV": -1.4}}, "states_at_the_fermi_level_per_eV_per_atom": 0.38, "mean_states_per_eV_per_atom_in_ranges_from_the_fermi_level": {"−1.5 to 0 eV": 1.26, "−0.3 to 0 eV": 0.45, "0 to 0.3 eV": 0.38, "0 to 1.5 eV": 0.32}, "shares_at_the_fermi_level_percent": {"Pd 4d": 61, "Ge 4p": 15, "Ge 4s": 5, "the rest": 18}, "states_at_the_fermi_level_per_eV_per_atom_of_its_element": {"Pd 4d": 0.29, "Ge 4s": 0.1, "Ge 4p": 0.29}}, "ground_state": {"method": "r²SCAN", "program": "our DFT code", "energy_above_hull_meV_per_atom": 29, "magnetic_order": "none"}, "notes_on_the_results": {"notes": ["Within 1.5 eV of the Fermi level the density of states, per eV and atom and averaged over about 0.1 eV, is highest (2.01) at −1.35 eV. It stays above half of that from −1.68 to −0.68 eV, which reaches beyond those 1.5 eV. Within 1.5 eV of the Fermi level it is lowest (0.23) at +0.90 eV."]}, "run_times": {"this_property": ["Our DFT code, r²SCAN single point with density of states (5 atoms, 900 k-points, 5,508-point k-mesh for the density of states): 18 s on 16 vCPUs (AMD EPYC)."]}}